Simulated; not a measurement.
{"formula": "Mg3Ni2Ga9", "space_group": "Immm", "property": "optical response and colour of a metal", "method": {"name": "r²SCAN", "program": "dft", "known_error": "In our tests on 21 metals, its reflectance near 633 nm missed the measured one by 4 percentage points in the median, but by 19 to 28 in copper, TiN and AuAl₂, and in an earlier test by 38 in VN."}, "notes": ["The spectrum is that of independent particles, without local fields or spin–orbit coupling. The free electrons' damping isn't calculated, but taken as 0.1 eV. The transitions between bands are smeared by 0.1 eV, and their lifetimes, which would smooth peaks and dips, are left out.", "A reflectance is a flat surface's at normal incidence, and the colour is that of its mirror reflection in daylight. They and ε are means over polarisations. The film is free-standing and has that mean ε, and the sunlight is AM1.5G. The sphere is far smaller than the wavelength, and a value for a range is a mean over photon energy. The dip is the lowest clear local minimum from 390 to 750 nm, and its place is only rough.", "The lowest plasmon is taken as the first energy at which ε₁ rises through zero with an ε₂ under 2, or under 5 if that zero is sharp. The strongest peak of energy loss can lie far higher. Over 8 eV ε₁ often grazes zero, so the plasmon can be many eV wide, and another zero could have counted. Its energy hasn't been tested against measurement."], "structure": {"cell": {"a": 4.011, "b": 9.683, "c": 11.597}, "sites": [["Mg", "2a", 0, 0, 0], ["Mg", "4i", 0, 0, 0.305], ["Ni", "4h", 0, 0.1696, 0.5], ["Ga", "2d", 0.5, 0, 0.5], ["Ga", "8l", 0, 0.2894, 0.1347], ["Ga", "8l", 0, 0.3685, 0.3541]], "relaxed_in": "r²SCAN", "starting_structure": "a calculated one from the Alexandria database"}, "values": {"unscreened_plasma_energy_of_free_electrons_eV": 5.09, "least_unscreened_plasma_energy_over_polarisations_eV": 4.55, "polarisation_of_plasmon_and_onset": "along a", "lowest_plasmon_eV": 14.57, "interband_onset_eV": null, "reflectance_percent": {"450 nm": 64, "550 nm": 65, "633 nm": 65, "650 nm": 65}, "permittivity_at_633_nm": {"ε1": -7.3, "ε2": 34}, "dip_in_reflectance": {"wavelength_nm": 480, "reflectance_percent": 64}, "interband_ε2": {"0.5 eV": 46, "0.75 eV": 45, "1 eV": 40, "1.25 eV": 54, "1.5 eV": 47, "2 eV": 33, "3 eV": 22, "5 eV": 6.3}, "plasmonic_quality_−ε1/ε2_at_633_nm": 0.22, "colour_CIELAB": {"L*": 84, "a*": 0, "b*": 1, "C*": 1}, "sunlight_absorbed_by_an_opaque_piece_percent": 33, "daylight_through_a_10_nm_film_percent": 13, "width_of_hyperbolic_range_eV": 0.0, "absorption_of_a_small_sphere_in_water_um2_per_um3": {"400 to 700 nm": 9.5, "700 to 1350 nm": 3.2}, "mean_interband_ε2_from_800_to_2500_nm": 46}, "ground_state": {"method": "r²SCAN", "program": "dft", "energy_above_hull_meV_per_atom": 54, "magnetic_order": "none"}, "notes_on_the_results": {"notes": ["The free electrons' plasma energy is 5.09 eV (5.7 along a, 4.5 along b and 4.9 along c). The plasmon is given for light polarised along a, where the crystal conducts best. That polarisation's ε₁ first rises through zero at 1.11 eV, but with an ε₂ of 33 that is too damped to count as a plasmon. The lowest zero that is sharp, or has little loss, is the plasmon at 14.57 eV.", "Up to 8 eV, the mean ε₂ of the transitions between bands has a local peak of 54 at 1.3 eV. For light polarised along a, the ε₂ of the transitions between bands is already over 1 at 0.3 eV, the lowest energy that is looked at, so no onset is given. A clear window, in which it stays under 1 just above the plasmon, is looked for only where the plasmon lies under 5 eV.", "At 633 nm, by axis, ε is 2.5 + 26i along a, −18 + 43i along b and −6.7 + 31i along c. Depending on the polarisation, it reflects 57% along a, 72% along b and 65% along c, a contrast of 16 points by the unrounded values.", "The absorption of a small sphere of it in water has no strong, clear peak between 0.5 and 5 eV, but rises to 56 μm² per μm³ by 5 eV. The sphere's plasmon needs ε₁ near −3.5 and a small ε₂.", "From 0.70 eV to 1.50 eV, ε₁ is negative for one polarisation and positive for another, and that is the widest of several such stretches. But to count as hyperbolic it has to be larger in size than ε₂ in both, and no such range is 0.05 eV wide. Within that stretch it comes nearest at 0.90 eV, where ε is −19 + 35i along a, 20 + 35i along b and −1.7 + 62i along c."]}, "run_times": {"this_property": ["r²SCAN single point with independent-particle optics (14 atoms, 288 k-points, 144-point k-mesh for the optics, 171 bands, k·p interpolation between the k-points): 4.0 min on 4 vCPUs (Intel Xeon)."]}}